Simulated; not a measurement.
{"formula": "CrGeSe3", "space_group": "R-3", "property": "magnetocrystalline anisotropy and orbital moments", "method": {"name": "r²SCAN with spin–orbit coupling, in the projected form, by second variation", "program": "dft", "known_error": "On insulators with first-row d³ or high-spin d⁵ ions in our tests, it missed the measured anisotropy by up to 0.35 meV per magnetic atom. On eight of those in the DFT code, second variation missed by up to 0.13 meV, which was half of that crystal's measured value, and gave the wrong sign for one with a tiny anisotropy. r²SCAN has no unique form for spins that can tilt. On 60 random magnets with small cells, in the DFT code but with older PAW data and coarser k-meshes, the spin–orbit part in its multicollinear form, which we trust less, differed from the projected form's by a median of 21%, and had the other sign for 6. In the projected form, second variation came within 10% of self-consistent runs for 56 of the 58 of those that had both."}, "notes": ["The anisotropy is for 0 K, and includes the dipolar energy. We haven't tested the orbital moments against measurements.", "The remaining notes are on the crystal's structure and ground state.", "Without a U, the gap in r²SCAN+rVV10 of a compound with moments on an open d shell can be several times too narrow.", "r²SCAN+rVV10 can choose the wrong magnetic order, or give one to a crystal that really has none."], "caution": "Some of these results are doubtful; see the notes after them.", "values": {"anisotropy_constant_MJ_per_m3": -0.0092, "anisotropy_energy_meV_per_magnetic_atom": -0.0064, "easy_plane_at_right_angles_to": "c", "direction_is_clear_of_the_known_error": false, "spin_magnetisation_T": 0.31, "orbital_moments_μB": {"spins along c": {"Cr": -0.008, "Se": 0.002}, "spins along a": {"Cr": 0.005, "Se": 0.004}}}, "structure": {"cell": {"a": 6.327, "c": 19.471}, "sites": [["Cr", "6c", 0, 0, 0.1661], ["Ge", "6c", 0, 0, 0.4401], ["Se", "18f", 0.0022, 0.3693, 0.4169]], "relaxed_in": "r²SCAN+rVV10", "starting_structure": "a guess, made by putting other elements into another crystal's structure, and relaxing or resizing it with learned potentials"}, "ground_state": {"method": "r²SCAN+rVV10", "program": "dft", "energy_above_hull_meV_per_atom": 0, "magnetic_order": "ferromagnetic"}, "notes_on_the_results": {"notes": ["Spin–orbit coupling is added to the collinear state by second variation. In r²SCAN the spin moments within atomic spheres are Cr 2.95, Se −0.07 μB. Without spin–orbit coupling, and on a rough k-mesh, the gap is about 1.3 eV.", "The spins come out lying in the plane at right angles to c. Along c they cost 0.0064 meV per magnetic atom more, so K = −0.0092 MJ/m³, to within about 0.0012 from the k-points and their smearing. K is less than semilocal functionals usually miss by in an insulator, so which direction is easier isn't settled.", "In meV per magnetic atom, the energy along a less that along c is made of +0.0205 from spin–orbit coupling in second variation and −0.0270 from the dipolar fields between the atoms (without a sample's shape). Half the change in each element's spin–orbit energy is Cr +0.0472, Ge −0.0066, Se −0.0218. That splits what two elements cause together equally between them, and would add up to the first part if second order were exact.", "Orbital moments are means over a site's atoms, projected on orthogonalised (Löwdin) atomic orbitals, in second variation, and positive where parallel to the atom's spin.", "The anisotropy field 2|K|/M would be 0.074 T, but no field, magnetic hardness or energy product is given as a value, since K's sign isn't settled.", "The dipolar part is summed over the spin density of the run without spin–orbit coupling. It leaves out each atom's field on itself, taking an atom to be all the points that lie nearest to it. With touching spheres as the atoms, it would be −0.0285 meV per magnetic atom, in place of −0.0270.", "In its projected form, r²SCAN sees the spin density only along the direction that is being tested, so a tilt of the spins away from that direction has no exchange field.", "The finest k-mesh has 400 points, with a smearing of 0.05 eV. The directions are compared by their free energies at that smearing. The PAW data and the cutoff, of 528 eV, are the defaults of the DFT code."]}, "run_times": {"this_property": ["r²SCAN single point (10 atoms, 50 k-points, spin-polarised): 18 s on 4 vCPUs (Intel Xeon).", "NumPy and SciPy, dipolar sum over the spin density: 11 s on 4 vCPUs (Intel Xeon).", "r²SCAN single point with force-theorem magnetic anisotropy, continued from the converged state, 2 runs (10 atoms, 50 k-points, spin-polarised): 59 s and 2.8 min (400-point k-mesh for the non-self-consistent bands) on 4 vCPUs (Intel Xeon).", "Together these used 17 vCPU-minutes."]}}